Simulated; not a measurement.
{"formula": "Pd(SeO3)2", "space_group": "P2_1/c", "property": "electric field gradients and quadrupole couplings", "method": {"name": "r²SCAN", "program": "dft", "known_error": "In our tests on 74 crystals, 83 quadrupole couplings of various elements lay typically 10% from the measured ones, and within 25% four times in five, though small ones can be far off."}, "notes": ["The gradients are for atoms at rest. Vzz is the tensor's principal value of largest size. A coupling is the size of eQVzz/h, for the isotope's tabulated quadrupole moment Q (Stone, IAEA, INDC(NDS)-0833, 2021). A site's number counts its element's sites in the structure's order.", "The remaining notes are on the crystal's structure and ground state.", "In our tests on compounds of Rh, Ir, Pd, Pt or Au with oxygen or a halogen, the gap in r²SCAN was typically 30 to 50% narrower than HSE06's, which may itself be too wide."], "caution": "Some of these results are doubtful; see the notes after them.", "values": {"sites": {"Pd": {"Vzz_1e21_V_per_m2": null}, "Se": {"Vzz_1e21_V_per_m2": -34.2, "asymmetry": 0.07}, "O1": {"Vzz_1e21_V_per_m2": -14.0, "asymmetry": 0.96, "Vzz_axis": "at 88° to its shortest bond (to Se)", "isotope": "17O", "quadrupole_coupling_size_MHz": 8.66, "highest_NQR_line_MHz": 2.31}, "O2": {"Vzz_1e21_V_per_m2": -14.4, "asymmetry": 0.9, "Vzz_axis": "at 89° to its shortest bond (to Se)", "isotope": "17O", "quadrupole_coupling_size_MHz": 8.9, "highest_NQR_line_MHz": 2.39}, "O3": {"Vzz_1e21_V_per_m2": 13.9, "asymmetry": 0.98, "isotope": "17O", "quadrupole_coupling_size_MHz": 8.59, "highest_NQR_line_MHz": 2.28}}}, "structure": {"cell": {"a": 5.167, "b": 6.817, "c": 8.926, "beta": 124.27}, "sites": [["Pd", "2a", 0, 0, 0], ["Se", "4e", 0.3226, 0.1797, 0.8078], ["O", "4e", 0.1991, 0.0801, 0.2573], ["O", "4e", 0.2847, 0.7319, 0.5816], ["O", "4e", 0.3181, 0.166, 1.0007]], "relaxed_in": "r²SCAN", "starting_structure": "a guess, made by putting other elements into another crystal's structure, and relaxing or resizing it with learned potentials"}, "ground_state": {"method": "r²SCAN", "program": "dft", "energy_above_hull_meV_per_atom": 0, "magnetic_order": "none"}, "notes_on_the_results": {"notes": ["In 10²¹ V/m², Vzz comes out as +2.06 (asymmetry 0.95) at Pd. That isn't given as a value, since it's what is left of large parts that cancel, on which our codes have disagreed.", "By Löwdin's projections, O1's p orbital along the axis of Vzz holds 1.85 electrons, and the two across it 1.50 each on average; O2's p orbital along the axis of Vzz holds 1.85 electrons, and the two across it 1.50 each on average; O3's p orbital along the axis of Vzz holds 1.38 electrons, and the two across it 1.75 each on average. These counts move charge from anions to cations, so they compare only between sites with like neighbours, and to about 0.03 electron. In our tests such counts followed large changes of a gradient, but not always those of about 10%.", "Where the asymmetry is near 1, Vzz's sign and axis say little."]}, "run_times": {"this_property": ["r²SCAN single point with electric field gradients (18 atoms, 144 k-points): 13 s on 16 vCPUs (AMD EPYC).", "r²SCAN single point (18 atoms, 144 k-points): 12 s on 16 vCPUs (AMD EPYC).", "Together these used 6.7 vCPU-minutes."]}}